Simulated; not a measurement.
{"material": "amorphous Ho₀.₇Hf₀.₃O₁.₆₅ on 4H-SiC", "family": "amorphous insulators on GaN and silicon carbide", "design": {"channel": "4H-SiC", "host": "Ho", "guest": "Hf", "share": 0.3, "nitrogen": 0}, "what": "one periodic stack of amorphous Ho₀.₇Hf₀.₃O₁.₆₅ and 4H-SiC(0001), with two interfaces", "formula": "Hf10Ho24C120H24O68Si120", "method": "Quenched from the melt with the learned potential PET-MAD, and partly relaxed in r²SCAN (our DFT code) with the channel's inner planes held. The barriers use this stack's line-up, HSE06 edges for the channel, and dielectric-dependent PBE0 edges for the vibrating glass. The channel is two mirrored halves, whose backs are capped with hydrogen and face each other across a gap.", "check_against_measurements": {"summary": "Barriers for holes were compared with 18 photoemission values from three groups, mostly of simple oxides on GaN. A change of insulator within one group's values was 0.63 eV off, against 1.03 eV for predicting no change, but among the metal oxides alone it was hardly better than predicting no change. Barriers for electrons failed the same check (1.6 eV off, no better than no change), and oxynitrides, the interface's own dipole and the other properties are unchecked.", "properties": {"barrier for holes": {"bar": "missed, with an error in a change of 0.63 eV, where 0.5 was allowed and predicting no change gives 1.03", "least_change_taken_as_resolved": "0.65 eV"}}, "failed": {"barrier for electrons": "an error in a change of 1.63 eV, against a bar of 0.50 and 1.60 for predicting no change"}}, "known_limit": "Against 12 measured cases on GaN and SiC, ten of this method's conduction edges were within about 0.8 eV, as often high as low. MgO's was about 3 eV too low, and that of an oxide of Al and Ti 1.5 eV too high. So a change in the barrier for electrons between insulators was no better than predicting none. Where our DFT code holds a lanthanide's 4f shell in the core, it uses pslibrary's PAW files with an added f projector. That projector was set by agreement with VASP, so a repeat in VASP isn't wholly independent.", "caveats": ["The learned potential treated Ho as Y. DFT has Ho with its 4f shell in the core, so the edges leave out any 4f levels.", "By our own rule, a cell is partly crystallised if its cations' strongest Bragg peak is over half a perfect crystal's. Glassy ones have 0.15 to 0.4 of it, and some lie between.", "The hybrid's gaps of these glasses can miss those of real films by about 2 eV either way. Silica's is 9.9 eV against a measured 8.9 (Afanas'ev and Stesmans, 2000), and MgO's barriers on GaN are 2.3 eV for holes and 0.1 for electrons, against a measured 1.2 and 2.8 (Supardan and colleagues, 2019)."], "quench_ps": 13.8, "partly_crystallised": false, "strongest_bragg_peak_of_the_cations": 0.464, "barriers_ev": {"electrons": 0.061, "holes": 2.61}, "r2scan_gap_at_one_k_point_ev": 1.753, "largest_force_left_ev_angstrom": 0.034, "structure_from_learned_potential": {"lattice_angstrom": [[9.228, 5.328, 0.0], [-9.228, 5.328, 0.0], [0.0, 0.0, 44.565]], "sites_fractional": [["Si", 0.0017, 0.5071, 0.6163], ["Si", 0.1747, 0.837, 0.6152], ["Si", 0.9996, 0.9915, 0.6169], ["Si", 0.1676, 0.3389, 0.6161], ["Si", 0.3385, 0.6735, 0.616], ["Si", 0.334, 0.1668, 0.6072], ["Si", 0.4974, 0.4962, 0.6151], ["Si", 0.6657, 0.8325, 0.6175], ["Si", 0.5075, 0.0075, 0.6155], ["Si", 0.6722, 0.3335, 0.616], ["Si", 0.8277, 0.6629, 0.6152], ["Si", 0.8397, 0.1674, 0.6177], ["C", 0.1709, 0.6698, 0.6009], ["C", 0.3374, 0.0021, 0.5997], ["C", 0.165, 0.1669, 0.6021], ["C", 0.3344, 0.5026, 0.6015], ["C", 0.5033, 0.8379, 0.6014], ["C", 0.5025, 0.3329, 0.6002], ["C", 0.6631, 0.6649, 0.6011], ["C", 0.8358, 0.9979, 0.6024], ["C", 0.6739, 0.1693, 0.6013], ["C", 0.8339, 0.5008, 0.6009], ["C", 0.0018, 0.8297, 0.6015], ["C", 0.0018, 0.3376, 0.6018], ["Si", 0.1671, 0.6668, 0.5588], ["Si", 0.334, 0.9995, 0.5575], ["Si", 0.165, 0.1666, 0.5583], ["Si", 0.3333, 0.5012, 0.5589], ["Si", 0.5011, 0.8342, 0.5591], ["Si", 0.5013, 0.3339, 0.5577], ["Si", 0.6659, 0.6668, 0.5589], ["Si", 0.8332, 0.9991, 0.5597], ["Si", 0.6689, 0.1671, 0.5591], ["Si", 0.8338, 0.5, 0.5588], ["Si", 0.9996, 0.8321, 0.559], ["Si", 0.9999, 0.3344, 0.5594], ["C", 0.1667, 0.5, 0.5444], ["C", 0.3333, 0.8333, 0.5444], ["C", 0.1667, 1.0, 0.5444], ["C", 0.3333, 0.3333, 0.5444], ["C", 0.5, 0.6667, 0.5444], ["C", 0.5, 0.1667, 0.5444], ["C", 0.6667, 0.5, 0.5444], ["C", 0.8333, 0.8333, 0.5444], ["C", 0.6667, 1.0, 0.5444], ["C", 0.8333, 0.3333, 0.5444], ["C", 0.0, 0.6667, 0.5444], ["C", 0.0, 0.1667, 0.5444], ["Si", 0.1667, 0.5, 0.5019], ["Si", 0.3333, 0.8333, 0.5019], ["Si", 0.1667, 1.0, 0.5019], ["Si", 0.3333, 0.3333, 0.5019], ["Si", 0.5, 0.6667, 0.5019], ["Si", 0.5, 0.1667, 0.5019], ["Si", 0.6667, 0.5, 0.5019], ["Si", 0.8333, 0.8333, 0.5019], ["Si", 0.6667, 1.0, 0.5019], ["Si", 0.8333, 0.3333, 0.5019], ["Si", 0.0, 0.6667, 0.5019], ["Si", 0.0, 0.1667, 0.5019], ["C", 0.1667, 0.6667, 0.4878], ["C", 0.3333, 0.0, 0.4878], ["C", 0.1667, 0.1667, 0.4878], ["C", 0.3333, 0.5, 0.4878], ["C", 0.5, 0.8333, 0.4878], ["C", 0.5, 0.3333, 0.4878], ["C", 0.6667, 0.6667, 0.4878], ["C", 0.8333, 0.0, 0.4878], ["C", 0.6667, 0.1667, 0.4878], ["C", 0.8333, 0.5, 0.4878], ["C", 0.0, 0.8333, 0.4878], ["C", 0.0, 0.3333, 0.4878], ["Si", 0.1667, 0.6667, 0.4454], ["Si", 0.3333, 0.0, 0.4454], ["Si", 0.1667, 0.1667, 0.4454], ["Si", 0.3333, 0.5, 0.4454], ["Si", 0.5, 0.8333, 0.4454], ["Si", 0.5, 0.3333, 0.4454], ["Si", 0.6667, 0.6667, 0.4454], ["Si", 0.8333, 0.0, 0.4454], ["Si", 0.6667, 0.1667, 0.4454], ["Si", 0.8333, 0.5, 0.4454], ["Si", 0.0, 0.8333, 0.4454], ["Si", 0.0, 0.3333, 0.4454], ["C", 1.0, 0.5, 0.4314], ["C", 0.1667, 0.8333, 0.4314], ["C", 0.0, 0.0, 0.4314], ["C", 0.1667, 0.3333, 0.4314], ["C", 0.3333, 0.6667, 0.4314], ["C", 0.3333, 0.1667, 0.4314], ["C", 0.5, 0.5, 0.4314], ["C", 0.6667, 0.8333, 0.4314], ["C", 0.5, 1.0, 0.4314], ["C", 0.6667, 0.3333, 0.4314], ["C", 0.8333, 0.6667, 0.4314], ["C", 0.8333, 0.1667, 0.4314], ["Si", 1.0, 0.5, 0.3889], ["Si", 0.1667, 0.8333, 0.3889], ["Si", 0.0, 0.0, 0.3889], ["Si", 0.1667, 0.3333, 0.3889], ["Si", 0.3333, 0.6667, 0.3889], ["Si", 0.3333, 0.1667, 0.3889], ["Si", 0.5, 0.5, 0.3889], ["Si", 0.6667, 0.8333, 0.3889], ["Si", 0.5, 1.0, 0.3889], ["Si", 0.6667, 0.3333, 0.3889], ["Si", 0.8333, 0.6667, 0.3889], ["Si", 0.8333, 0.1667, 0.3889], ["C", 0.1667, 0.6667, 0.3748], ["C", 0.3333, 0.0, 0.3748], ["C", 0.1667, 0.1667, 0.3748], ["C", 0.3333, 0.5, 0.3748], ["C", 0.5, 0.8333, 0.3748], ["C", 0.5, 0.3333, 0.3748], ["C", 0.6667, 0.6667, 0.3748], ["C", 0.8333, 0.0, 0.3748], ["C", 0.6667, 0.1667, 0.3748], ["C", 0.8333, 0.5, 0.3748], ["C", 0.0, 0.8333, 0.3748], ["C", 0.0, 0.3333, 0.3748], ["H", 0.1667, 0.6667, 0.3508], ["H", 0.3333, 0.0, 0.3508], ["H", 0.1667, 0.1667, 0.3508], ["H", 0.3333, 0.5, 0.3508], ["H", 0.5, 0.8333, 0.3508], ["H", 0.5, 0.3333, 0.3508], ["H", 0.6667, 0.6667, 0.3508], ["H", 0.8333, 0.0, 0.3508], ["H", 0.6667, 0.1667, 0.3508], ["H", 0.8333, 0.5, 0.3508], ["H", 0.0, 0.8333, 0.3508], ["H", 0.0, 0.3333, 0.3508], ["Si", 0.005, 0.5034, 0.0008], ["Si", 0.1649, 0.8312, 0.9978], ["Si", 0.0026, 0.0007, 0.9993], ["Si", 0.1661, 0.3348, 0.9992], ["Si", 0.3366, 0.6724, 0.9994], ["Si", 0.3328, 0.1706, 0.9984], ["Si", 0.5009, 0.5076, 0.0002], ["Si", 0.6699, 0.8433, 1.0], ["Si", 0.5017, 0.0054, 0.9984], ["Si", 0.6644, 0.3398, 0.0013], ["Si", 0.8366, 0.669, 0.999], ["Si", 0.8347, 0.1729, 0.002], ["C", 0.1692, 0.6707, 0.0142], ["C", 0.3321, 0.0018, 0.0118], ["C", 0.1679, 0.1691, 0.0134], ["C", 0.333, 0.5027, 0.0137], ["C", 0.5018, 0.8398, 0.0137], ["C", 0.4975, 0.3375, 0.014], ["C", 0.6701, 0.6722, 0.0132], ["C", 0.8378, 0.006, 0.0144], ["C", 0.6658, 0.1716, 0.0142], ["C", 0.8353, 0.5029, 0.0138], ["C", 0.0012, 0.8338, 0.0135], ["C", 0.0027, 0.337, 0.0147], ["Si", 0.1673, 0.6678, 0.0563], ["Si", 0.3327, 0.9999, 0.0555], ["Si", 0.1671, 0.1671, 0.056], ["Si", 0.3331, 0.5002, 0.0562], ["Si", 0.5001, 0.8347, 0.0561], ["Si", 0.4989, 0.3337, 0.0565], ["Si", 0.6675, 0.6677, 0.0561], ["Si", 0.8343, 0.0008, 0.0565], ["Si", 0.6661, 0.1671, 0.0566], ["Si", 0.8338, 0.5007, 0.0565], ["Si", 0.0003, 0.8332, 0.056], ["Si", 0.0009, 0.334, 0.0568], ["C", 0.1667, 0.5, 0.0705], ["C", 0.3333, 0.8333, 0.0705], ["C", 0.1667, 1.0, 0.0705], ["C", 0.3333, 0.3333, 0.0705], ["C", 0.5, 0.6667, 0.0705], ["C", 0.5, 0.1667, 0.0705], ["C", 0.6667, 0.5, 0.0705], ["C", 0.8333, 0.8333, 0.0705], ["C", 0.6667, 1.0, 0.0705], ["C", 0.8333, 0.3333, 0.0705], ["C", 0.0, 0.6667, 0.0705], ["C", 0.0, 0.1667, 0.0705], ["Si", 0.1667, 0.5, 0.113], ["Si", 0.3333, 0.8333, 0.113], ["Si", 0.1667, 1.0, 0.113], ["Si", 0.3333, 0.3333, 0.113], ["Si", 0.5, 0.6667, 0.113], ["Si", 0.5, 0.1667, 0.113], ["Si", 0.6667, 0.5, 0.113], ["Si", 0.8333, 0.8333, 0.113], ["Si", 0.6667, 1.0, 0.113], ["Si", 0.8333, 0.3333, 0.113], ["Si", 0.0, 0.6667, 0.113], ["Si", 0.0, 0.1667, 0.113], ["C", 0.1667, 0.6667, 0.1271], ["C", 0.3333, 0.0, 0.1271], ["C", 0.1667, 0.1667, 0.1271], ["C", 0.3333, 0.5, 0.1271], ["C", 0.5, 0.8333, 0.1271], ["C", 0.5, 0.3333, 0.1271], ["C", 0.6667, 0.6667, 0.1271], ["C", 0.8333, 0.0, 0.1271], ["C", 0.6667, 0.1667, 0.1271], ["C", 0.8333, 0.5, 0.1271], ["C", 0.0, 0.8333, 0.1271], ["C", 0.0, 0.3333, 0.1271], ["Si", 0.1667, 0.6667, 0.1695], ["Si", 0.3333, 0.0, 0.1695], ["Si", 0.1667, 0.1667, 0.1695], ["Si", 0.3333, 0.5, 0.1695], ["Si", 0.5, 0.8333, 0.1695], ["Si", 0.5, 0.3333, 0.1695], ["Si", 0.6667, 0.6667, 0.1695], ["Si", 0.8333, 0.0, 0.1695], ["Si", 0.6667, 0.1667, 0.1695], ["Si", 0.8333, 0.5, 0.1695], ["Si", 0.0, 0.8333, 0.1695], ["Si", 0.0, 0.3333, 0.1695], ["C", 1.0, 0.5, 0.1835], ["C", 0.1667, 0.8333, 0.1835], ["C", 0.0, 0.0, 0.1835], ["C", 0.1667, 0.3333, 0.1835], ["C", 0.3333, 0.6667, 0.1835], ["C", 0.3333, 0.1667, 0.1835], ["C", 0.5, 0.5, 0.1835], ["C", 0.6667, 0.8333, 0.1835], ["C", 0.5, 1.0, 0.1835], ["C", 0.6667, 0.3333, 0.1835], ["C", 0.8333, 0.6667, 0.1835], ["C", 0.8333, 0.1667, 0.1835], ["Si", 1.0, 0.5, 0.226], ["Si", 0.1667, 0.8333, 0.226], ["Si", 0.0, 0.0, 0.226], ["Si", 0.1667, 0.3333, 0.226], ["Si", 0.3333, 0.6667, 0.226], ["Si", 0.3333, 0.1667, 0.226], ["Si", 0.5, 0.5, 0.226], ["Si", 0.6667, 0.8333, 0.226], ["Si", 0.5, 1.0, 0.226], ["Si", 0.6667, 0.3333, 0.226], ["Si", 0.8333, 0.6667, 0.226], ["Si", 0.8333, 0.1667, 0.226], ["C", 0.1667, 0.6667, 0.2401], ["C", 0.3333, 0.0, 0.2401], ["C", 0.1667, 0.1667, 0.2401], ["C", 0.3333, 0.5, 0.2401], ["C", 0.5, 0.8333, 0.2401], ["C", 0.5, 0.3333, 0.2401], ["C", 0.6667, 0.6667, 0.2401], ["C", 0.8333, 0.0, 0.2401], ["C", 0.6667, 0.1667, 0.2401], ["C", 0.8333, 0.5, 0.2401], ["C", 0.0, 0.8333, 0.2401], ["C", 0.0, 0.3333, 0.2401], ["H", 0.1667, 0.6667, 0.2642], ["H", 0.3333, 0.0, 0.2642], ["H", 0.1667, 0.1667, 0.2642], ["H", 0.3333, 0.5, 0.2642], ["H", 0.5, 0.8333, 0.2642], ["H", 0.5, 0.3333, 0.2642], ["H", 0.6667, 0.6667, 0.2642], ["H", 0.8333, 0.0, 0.2642], ["H", 0.6667, 0.1667, 0.2642], ["H", 0.8333, 0.5, 0.2642], ["H", 0.0, 0.8333, 0.2642], ["H", 0.0, 0.3333, 0.2642], ["Ho", 0.1671, 0.5211, 0.6815], ["O", 0.2536, 0.5938, 0.7619], ["O", 0.662, 0.3332, 0.6516], ["O", 0.1994, 0.8557, 0.6514], ["Ho", 0.2072, 0.502, 0.8085], ["O", 0.6429, 0.5208, 0.9087], ["O", 0.652, 0.8162, 0.6536], ["Ho", 0.1384, 0.7216, 0.8649], ["O", 0.6509, 0.3444, 0.964], ["O", 0.0094, 0.5325, 0.6527], ["O", 0.0234, 0.7947, 0.901], ["O", 0.5476, 0.7293, 0.8959], ["Ho", 0.5085, 0.999, 0.7816], ["O", 0.072, 0.9165, 0.7213], ["Hf", 0.9866, 0.9352, 0.8723], ["O", 0.9222, 0.7165, 0.7744], ["Ho", 0.1406, 0.9728, 0.8028], ["O", 0.7004, 0.1699, 0.8561], ["O", 0.6791, 0.8593, 0.964], ["O", 0.6526, 0.4111, 0.7899], ["Hf", 0.6782, 0.1984, 0.9388], ["O", 0.1527, 0.8178, 0.9604], ["O", 0.1101, 0.112, 0.8399], ["Ho", 0.6704, 0.9465, 0.8796], ["O", 0.1399, 0.098, 0.8979], ["O", 0.3498, 0.3874, 0.9053], ["Ho", 0.4817, 0.1481, 0.8612], ["O", 0.7732, 0.1326, 0.9085], ["O", 0.8594, 0.1657, 0.6535], ["Ho", 0.1086, 0.6823, 0.7548], ["O", 0.8321, 0.1846, 0.9651], ["Ho", 0.733, 0.5239, 0.745], ["O", 0.0639, 0.318, 0.8999], ["Ho", 0.7097, 0.7905, 0.8059], ["O", 0.9012, 0.4671, 0.7437], ["O", 0.4911, 0.8862, 0.7368], ["Ho", 0.397, 0.8756, 0.6866], ["O", 0.421, 0.0787, 0.7081], ["Hf", 0.1938, 0.2924, 0.869], ["O", 0.9352, 0.9684, 0.7855], ["Ho", 0.8937, 0.2582, 0.7452], ["O", 0.0189, 0.8175, 0.8394], ["Ho", 0.0081, 0.76, 0.6793], ["O", 0.4179, 0.1101, 0.8126], ["Ho", 0.9703, 0.1339, 0.9338], ["O", 0.0769, 0.343, 0.7138], ["O", 0.0668, 0.3056, 0.7786], ["Ho", 0.6187, 0.6382, 0.6828], ["O", 0.0296, 0.3199, 0.844], ["O", 0.7444, 0.1304, 0.7826], ["Hf", 0.4671, 0.7057, 0.7523], ["O", 0.4228, 0.3184, 0.8474], ["O", 0.4129, 0.5896, 0.7139], ["Ho", 0.4757, 0.2721, 0.6778], ["O", 0.3395, 0.6725, 0.9635], ["O", 0.513, 0.8069, 0.7971], ["O", 0.6911, 0.6227, 0.8338], ["O", 0.8123, 0.9457, 0.8446], ["Ho", 0.5284, 0.5467, 0.8698], ["Hf", 0.8878, 0.3275, 0.8778], ["Ho", 0.9189, 0.1436, 0.8122], ["O", 0.569, 0.4287, 0.7119], ["O", 0.4054, 0.4772, 0.7849], ["O", 0.8137, 0.6604, 0.6516], ["O", 0.1132, 0.6422, 0.8126], ["O", 0.8795, 0.0441, 0.7244], ["O", 0.5017, 0.0213, 0.6513], ["Hf", 0.8841, 0.878, 0.7422], ["O", 0.5061, 0.5146, 0.9627], ["Hf", 0.2678, 0.0666, 0.7333], ["Hf", 0.4495, 0.3253, 0.8017], ["O", 0.5066, 0.1947, 0.9122], ["O", 0.1669, 0.3416, 0.6527], ["Ho", 0.2464, 0.5157, 0.9302], ["O", 0.3376, 0.1797, 0.9608], ["O", 0.2874, 0.1938, 0.7705], ["O", 0.321, 0.9399, 0.8788], ["O", 0.842, 0.9229, 0.9034], ["Hf", 0.9724, 0.6106, 0.9321], ["Ho", 0.0144, 0.1485, 0.6823], ["O", 0.5153, 0.029, 0.9614], ["O", 0.6736, 0.7341, 0.7573], ["Ho", 0.8652, 0.5797, 0.8175], ["Ho", 0.2586, 0.3707, 0.7422], ["O", 0.0166, 0.5106, 0.9642], ["O", 0.8433, 0.6622, 0.9614], ["O", 0.9152, 0.5075, 0.859], ["O", 0.1702, 0.7121, 0.706], ["O", 0.3102, 0.4959, 0.8516], ["O", 0.0093, 0.9982, 0.9629], ["O", 0.8167, 0.7104, 0.7117], ["Ho", 0.7043, 0.7289, 0.9328], ["Ho", 0.2464, 0.9876, 0.9258], ["O", 0.2579, 0.9213, 0.7671], ["O", 0.1354, 0.6171, 0.9073], ["O", 0.154, 0.3293, 0.9622], ["O", 0.2504, 0.2134, 0.7077], ["O", 0.8356, 0.4022, 0.9164], ["Hf", 0.4889, 0.3615, 0.9331], ["O", 0.4855, 0.4679, 0.6513], ["O", 0.3413, 0.6826, 0.6528], ["O", 0.0128, 0.9806, 0.6534]]}, "structure_after_r2scan": {"lattice_angstrom": [[9.228, 5.328, 0.0], [-9.228, 5.328, 0.0], [0.0, 0.0, 44.565]], "sites_fractional": [["Si", 0.9992, 0.5039, 0.6162], ["Si", 0.172, 0.8341, 0.6154], ["Si", 0.9979, 0.9895, 0.617], ["Si", 0.1654, 0.3363, 0.6163], ["Si", 0.3357, 0.67, 0.6163], ["Si", 0.3319, 0.1644, 0.6057], ["Si", 0.4952, 0.4928, 0.6152], ["Si", 0.6631, 0.8288, 0.6177], ["Si", 0.5055, 0.0043, 0.6156], ["Si", 0.67, 0.3301, 0.6159], ["Si", 0.8262, 0.6605, 0.6154], ["Si", 0.8376, 0.1646, 0.6178], ["C", 0.1689, 0.6673, 0.6012], ["C", 0.3353, 0.9995, 0.6], ["C", 0.1632, 0.1648, 0.6023], ["C", 0.3328, 0.5001, 0.6019], ["C", 0.5009, 0.8348, 0.6018], ["C", 0.5009, 0.3306, 0.6002], ["C", 0.6617, 0.6622, 0.6014], ["C", 0.8336, 0.9952, 0.6028], ["C", 0.672, 0.1663, 0.6015], ["C", 0.8318, 0.4984, 0.6011], ["C", 1.0, 0.8278, 0.6018], ["C", 0.9998, 0.3349, 0.602], ["Si", 0.1667, 0.6664, 0.5589], ["Si", 0.3338, 0.999, 0.5574], ["Si", 0.1648, 0.1663, 0.558], ["Si", 0.333, 0.501, 0.5591], ["Si", 0.5008, 0.8337, 0.5593], ["Si", 0.5011, 0.3335, 0.5574], ["Si", 0.6655, 0.6663, 0.559], ["Si", 0.8326, 0.9983, 0.5598], ["Si", 0.6688, 0.1666, 0.5592], ["Si", 0.8334, 0.4994, 0.5589], ["Si", 0.9991, 0.8314, 0.5591], ["Si", 0.9997, 0.3341, 0.5594], ["C", 0.1667, 0.5, 0.5444], ["C", 0.3333, 0.8333, 0.5444], ["C", 0.1667, 1.0, 0.5444], ["C", 0.3333, 0.3333, 0.5444], ["C", 0.5, 0.6667, 0.5444], ["C", 0.5, 0.1667, 0.5444], ["C", 0.6667, 0.5, 0.5444], ["C", 0.8333, 0.8333, 0.5444], ["C", 0.6667, 1.0, 0.5444], ["C", 0.8333, 0.3333, 0.5444], ["C", 0.0, 0.6667, 0.5444], ["C", 0.0, 0.1667, 0.5444], ["Si", 0.1667, 0.5, 0.5019], ["Si", 0.3333, 0.8333, 0.5019], ["Si", 0.1667, 1.0, 0.5019], ["Si", 0.3333, 0.3333, 0.5019], ["Si", 0.5, 0.6667, 0.5019], ["Si", 0.5, 0.1667, 0.5019], ["Si", 0.6667, 0.5, 0.5019], ["Si", 0.8333, 0.8333, 0.5019], ["Si", 0.6667, 1.0, 0.5019], ["Si", 0.8333, 0.3333, 0.5019], ["Si", 0.0, 0.6667, 0.5019], ["Si", 0.0, 0.1667, 0.5019], ["C", 0.1667, 0.6667, 0.4878], ["C", 0.3333, 0.0, 0.4878], ["C", 0.1667, 0.1667, 0.4878], ["C", 0.3333, 0.5, 0.4878], ["C", 0.5, 0.8333, 0.4878], ["C", 0.5, 0.3333, 0.4878], ["C", 0.6667, 0.6667, 0.4878], ["C", 0.8333, 0.0, 0.4878], ["C", 0.6667, 0.1667, 0.4878], ["C", 0.8333, 0.5, 0.4878], ["C", 0.0, 0.8333, 0.4878], ["C", 0.0, 0.3333, 0.4878], ["Si", 0.1667, 0.6667, 0.4454], ["Si", 0.3333, 0.0, 0.4454], ["Si", 0.1667, 0.1667, 0.4454], ["Si", 0.3333, 0.5, 0.4454], ["Si", 0.5, 0.8333, 0.4454], ["Si", 0.5, 0.3333, 0.4454], ["Si", 0.6667, 0.6667, 0.4454], ["Si", 0.8333, 0.0, 0.4454], ["Si", 0.6667, 0.1667, 0.4454], ["Si", 0.8333, 0.5, 0.4454], ["Si", 0.0, 0.8333, 0.4454], ["Si", 0.0, 0.3333, 0.4454], ["C", 1.0, 0.5, 0.4314], ["C", 0.1667, 0.8333, 0.4314], ["C", 0.0, 0.0, 0.4314], ["C", 0.1667, 0.3333, 0.4314], ["C", 0.3333, 0.6667, 0.4314], ["C", 0.3333, 0.1667, 0.4314], ["C", 0.5, 0.5, 0.4314], ["C", 0.6667, 0.8333, 0.4314], ["C", 0.5, 1.0, 0.4314], ["C", 0.6667, 0.3333, 0.4314], ["C", 0.8333, 0.6667, 0.4314], ["C", 0.8333, 0.1667, 0.4314], ["Si", 1.0, 0.5, 0.3889], ["Si", 0.1667, 0.8333, 0.3889], ["Si", 0.0, 0.0, 0.3889], ["Si", 0.1667, 0.3333, 0.3889], ["Si", 0.3333, 0.6667, 0.3889], ["Si", 0.3333, 0.1667, 0.3889], ["Si", 0.5, 0.5, 0.3889], ["Si", 0.6667, 0.8333, 0.3889], ["Si", 0.5, 1.0, 0.3889], ["Si", 0.6667, 0.3333, 0.3889], ["Si", 0.8333, 0.6667, 0.3889], ["Si", 0.8333, 0.1667, 0.3889], ["C", 0.1667, 0.6667, 0.3748], ["C", 0.3333, 0.0, 0.3748], ["C", 0.1667, 0.1667, 0.3748], ["C", 0.3333, 0.5, 0.3748], ["C", 0.5, 0.8333, 0.3748], ["C", 0.5, 0.3333, 0.3748], ["C", 0.6667, 0.6667, 0.3748], ["C", 0.8333, 0.0, 0.3748], ["C", 0.6667, 0.1667, 0.3748], ["C", 0.8333, 0.5, 0.3748], ["C", 0.0, 0.8333, 0.3748], ["C", 0.0, 0.3333, 0.3748], ["H", 0.1667, 0.6667, 0.3508], ["H", 0.3333, 0.0, 0.3508], ["H", 0.1667, 0.1667, 0.3508], ["H", 0.3333, 0.5, 0.3508], ["H", 0.5, 0.8333, 0.3508], ["H", 0.5, 0.3333, 0.3508], ["H", 0.6667, 0.6667, 0.3508], ["H", 0.8333, 0.0, 0.3508], ["H", 0.6667, 0.1667, 0.3508], ["H", 0.8333, 0.5, 0.3508], ["H", 0.0, 0.8333, 0.3508], ["H", 0.0, 0.3333, 0.3508], ["Si", 0.0033, 0.5011, 0.0007], ["Si", 0.1636, 0.8292, 0.9977], ["Si", 0.0015, 0.9984, 0.9992], ["Si", 0.1632, 0.331, 0.9991], ["Si", 0.3347, 0.6682, 0.999], ["Si", 0.3307, 0.1672, 0.9985], ["Si", 0.4992, 0.5039, 0.0001], ["Si", 0.6686, 0.8402, 0.9996], ["Si", 0.4994, 0.0016, 0.9987], ["Si", 0.6631, 0.3365, 0.001], ["Si", 0.8347, 0.6666, 0.9987], ["Si", 0.8326, 0.1701, 0.0018], ["C", 0.1682, 0.6683, 0.0139], ["C", 0.3307, 0.9994, 0.012], ["C", 0.1664, 0.1667, 0.0135], ["C", 0.3314, 0.4994, 0.0134], ["C", 0.5001, 0.8361, 0.0134], ["C", 0.4966, 0.3349, 0.0137], ["C", 0.6683, 0.6695, 0.0129], ["C", 0.8362, 0.0036, 0.014], ["C", 0.6642, 0.1688, 0.0142], ["C", 0.8337, 0.5006, 0.0135], ["C", 0.9996, 0.8315, 0.0133], ["C", 0.0006, 0.3346, 0.0146], ["Si", 0.1672, 0.6674, 0.0562], ["Si", 0.3323, 0.9993, 0.0555], ["Si", 0.1667, 0.1667, 0.056], ["Si", 0.3326, 0.4995, 0.0561], ["Si", 0.4997, 0.8339, 0.056], ["Si", 0.4987, 0.3332, 0.0564], ["Si", 0.6672, 0.6673, 0.056], ["Si", 0.8341, 0.0005, 0.0563], ["Si", 0.6658, 0.1667, 0.0566], ["Si", 0.8335, 0.5003, 0.0563], ["Si", 0.9999, 0.8327, 0.0559], ["Si", 0.0005, 0.3337, 0.0567], ["C", 0.1667, 0.5, 0.0705], ["C", 0.3333, 0.8333, 0.0705], ["C", 0.1667, 1.0, 0.0705], ["C", 0.3333, 0.3333, 0.0705], ["C", 0.5, 0.6667, 0.0705], ["C", 0.5, 0.1667, 0.0705], ["C", 0.6667, 0.5, 0.0705], ["C", 0.8333, 0.8333, 0.0705], ["C", 0.6667, 1.0, 0.0705], ["C", 0.8333, 0.3333, 0.0705], ["C", 0.0, 0.6667, 0.0705], ["C", 0.0, 0.1667, 0.0705], ["Si", 0.1667, 0.5, 0.113], ["Si", 0.3333, 0.8333, 0.113], ["Si", 0.1667, 1.0, 0.113], ["Si", 0.3333, 0.3333, 0.113], ["Si", 0.5, 0.6667, 0.113], ["Si", 0.5, 0.1667, 0.113], ["Si", 0.6667, 0.5, 0.113], ["Si", 0.8333, 0.8333, 0.113], ["Si", 0.6667, 1.0, 0.113], ["Si", 0.8333, 0.3333, 0.113], ["Si", 0.0, 0.6667, 0.113], ["Si", 0.0, 0.1667, 0.113], ["C", 0.1667, 0.6667, 0.1271], ["C", 0.3333, 0.0, 0.1271], ["C", 0.1667, 0.1667, 0.1271], ["C", 0.3333, 0.5, 0.1271], ["C", 0.5, 0.8333, 0.1271], ["C", 0.5, 0.3333, 0.1271], ["C", 0.6667, 0.6667, 0.1271], ["C", 0.8333, 0.0, 0.1271], ["C", 0.6667, 0.1667, 0.1271], ["C", 0.8333, 0.5, 0.1271], ["C", 0.0, 0.8333, 0.1271], ["C", 0.0, 0.3333, 0.1271], ["Si", 0.1667, 0.6667, 0.1695], ["Si", 0.3333, 0.0, 0.1695], ["Si", 0.1667, 0.1667, 0.1695], ["Si", 0.3333, 0.5, 0.1695], ["Si", 0.5, 0.8333, 0.1695], ["Si", 0.5, 0.3333, 0.1695], ["Si", 0.6667, 0.6667, 0.1695], ["Si", 0.8333, 0.0, 0.1695], ["Si", 0.6667, 0.1667, 0.1695], ["Si", 0.8333, 0.5, 0.1695], ["Si", 0.0, 0.8333, 0.1695], ["Si", 0.0, 0.3333, 0.1695], ["C", 1.0, 0.5, 0.1835], ["C", 0.1667, 0.8333, 0.1835], ["C", 0.0, 0.0, 0.1835], ["C", 0.1667, 0.3333, 0.1835], ["C", 0.3333, 0.6667, 0.1835], ["C", 0.3333, 0.1667, 0.1835], ["C", 0.5, 0.5, 0.1835], ["C", 0.6667, 0.8333, 0.1835], ["C", 0.5, 1.0, 0.1835], ["C", 0.6667, 0.3333, 0.1835], ["C", 0.8333, 0.6667, 0.1835], ["C", 0.8333, 0.1667, 0.1835], ["Si", 1.0, 0.5, 0.226], ["Si", 0.1667, 0.8333, 0.226], ["Si", 0.0, 0.0, 0.226], ["Si", 0.1667, 0.3333, 0.226], ["Si", 0.3333, 0.6667, 0.226], ["Si", 0.3333, 0.1667, 0.226], ["Si", 0.5, 0.5, 0.226], ["Si", 0.6667, 0.8333, 0.226], ["Si", 0.5, 1.0, 0.226], ["Si", 0.6667, 0.3333, 0.226], ["Si", 0.8333, 0.6667, 0.226], ["Si", 0.8333, 0.1667, 0.226], ["C", 0.1667, 0.6667, 0.2401], ["C", 0.3333, 0.0, 0.2401], ["C", 0.1667, 0.1667, 0.2401], ["C", 0.3333, 0.5, 0.2401], ["C", 0.5, 0.8333, 0.2401], ["C", 0.5, 0.3333, 0.2401], ["C", 0.6667, 0.6667, 0.2401], ["C", 0.8333, 0.0, 0.2401], ["C", 0.6667, 0.1667, 0.2401], ["C", 0.8333, 0.5, 0.2401], ["C", 0.0, 0.8333, 0.2401], ["C", 0.0, 0.3333, 0.2401], ["H", 0.1667, 0.6667, 0.2642], ["H", 0.3333, 0.0, 0.2642], ["H", 0.1667, 0.1667, 0.2642], ["H", 0.3333, 0.5, 0.2642], ["H", 0.5, 0.8333, 0.2642], ["H", 0.5, 0.3333, 0.2642], ["H", 0.6667, 0.6667, 0.2642], ["H", 0.8333, 0.0, 0.2642], ["H", 0.6667, 0.1667, 0.2642], ["H", 0.8333, 0.5, 0.2642], ["H", 0.0, 0.8333, 0.2642], ["H", 0.0, 0.3333, 0.2642], ["Ho", 0.1581, 0.5134, 0.6812], ["O", 0.2457, 0.5815, 0.7624], ["O", 0.6565, 0.3267, 0.6516], ["O", 0.1951, 0.8511, 0.6519], ["Ho", 0.1963, 0.4876, 0.8088], ["O", 0.6358, 0.5106, 0.9081], ["O", 0.6475, 0.8086, 0.654], ["Ho", 0.1296, 0.7117, 0.8648], ["O", 0.648, 0.3376, 0.9635], ["O", 0.0056, 0.5267, 0.6527], ["O", 0.0156, 0.7847, 0.9005], ["O", 0.5432, 0.719, 0.8954], ["Ho", 0.5016, 0.9875, 0.7811], ["O", 0.0643, 0.9138, 0.721], ["Hf", 0.9799, 0.9245, 0.8724], ["O", 0.924, 0.713, 0.7749], ["Ho", 0.1284, 0.9571, 0.8023], ["O", 0.6908, 0.1578, 0.8565], ["O", 0.6796, 0.8544, 0.9635], ["O", 0.6454, 0.4061, 0.7898], ["Hf", 0.6702, 0.1881, 0.9387], ["O", 0.1523, 0.8165, 0.9603], ["O", 0.1028, 0.1003, 0.8394], ["Ho", 0.6653, 0.9363, 0.8796], ["O", 0.1325, 0.0879, 0.8979], ["O", 0.3418, 0.3798, 0.9053], ["Ho", 0.4721, 0.135, 0.8611], ["O", 0.7655, 0.1206, 0.9086], ["O", 0.8567, 0.162, 0.6538], ["Ho", 0.1046, 0.6727, 0.7552], ["O", 0.8277, 0.1798, 0.9647], ["Ho", 0.7317, 0.5209, 0.7458], ["O", 0.0543, 0.3056, 0.8998], ["Ho", 0.7033, 0.7824, 0.8064], ["O", 0.8965, 0.4603, 0.7459], ["O", 0.4805, 0.8713, 0.737], ["Ho", 0.3884, 0.8681, 0.6859], ["O", 0.4126, 0.0698, 0.7077], ["Hf", 0.1855, 0.2816, 0.869], ["O", 0.9281, 0.959, 0.7856], ["Ho", 0.8882, 0.2514, 0.7456], ["O", 0.0088, 0.8049, 0.8391], ["Ho", 0.0047, 0.7578, 0.6797], ["O", 0.4128, 0.0999, 0.8122], ["Ho", 0.961, 0.1246, 0.9342], ["O", 0.0703, 0.337, 0.7142], ["O", 0.0572, 0.2943, 0.7786], ["Ho", 0.6165, 0.6313, 0.6824], ["O", 0.0207, 0.3071, 0.8435], ["O", 0.7373, 0.1171, 0.7821], ["Hf", 0.4601, 0.6927, 0.753], ["O", 0.4176, 0.3072, 0.8477], ["O", 0.411, 0.5744, 0.7153], ["Ho", 0.475, 0.2676, 0.6785], ["O", 0.3366, 0.6624, 0.963], ["O", 0.5086, 0.7998, 0.7975], ["O", 0.6853, 0.6151, 0.8341], ["O", 0.8049, 0.9378, 0.8444], ["Ho", 0.5204, 0.5352, 0.8697], ["Hf", 0.8793, 0.3164, 0.8775], ["Ho", 0.9102, 0.1317, 0.812], ["O", 0.5755, 0.4208, 0.7116], ["O", 0.3941, 0.465, 0.7858], ["O", 0.8129, 0.6584, 0.6521], ["O", 0.1076, 0.6321, 0.8129], ["O", 0.8729, 0.039, 0.7242], ["O", 0.4971, 0.015, 0.6515], ["Hf", 0.8767, 0.8732, 0.7421], ["O", 0.5044, 0.5083, 0.9624], ["Hf", 0.2612, 0.0597, 0.7331], ["Hf", 0.4418, 0.3132, 0.8019], ["O", 0.4969, 0.184, 0.9118], ["O", 0.1619, 0.337, 0.6531], ["Ho", 0.2342, 0.5041, 0.9306], ["O", 0.3338, 0.1733, 0.9608], ["O", 0.2805, 0.1846, 0.7703], ["O", 0.3096, 0.9296, 0.8782], ["O", 0.8351, 0.9129, 0.9033], ["Hf", 0.9635, 0.6004, 0.9318], ["Ho", 0.0093, 0.1445, 0.6821], ["O", 0.5108, 0.0218, 0.9617], ["O", 0.669, 0.7236, 0.7583], ["Ho", 0.8591, 0.5726, 0.8175], ["Ho", 0.25, 0.3619, 0.7427], ["O", 0.0132, 0.5062, 0.9638], ["O", 0.8385, 0.6578, 0.9609], ["O", 0.907, 0.4961, 0.8583], ["O", 0.1613, 0.7035, 0.7063], ["O", 0.3022, 0.4829, 0.8512], ["O", 0.0096, 0.9962, 0.9627], ["O", 0.811, 0.7042, 0.7122], ["Ho", 0.6939, 0.7177, 0.9327], ["Ho", 0.2393, 0.9828, 0.9262], ["O", 0.251, 0.912, 0.7666], ["O", 0.1264, 0.6062, 0.9068], ["O", 0.1472, 0.3214, 0.9621], ["O", 0.2475, 0.2099, 0.708], ["O", 0.8294, 0.392, 0.9159], ["Hf", 0.482, 0.3528, 0.933], ["O", 0.483, 0.4612, 0.6516], ["O", 0.335, 0.6758, 0.6535], ["O", 0.0125, 0.9801, 0.6537]]}, "definitions": "The barrier for holes is the channel's valence edge less the insulator's, and that for electrons is the insulator's conduction edge less the channel's. By our own rule, the glass's valence edge passes over one filled level for every 20 anions, which in oxides usually puts it 0.2 to 0.7 eV under the highest, and with nitrogen can put it further. Its conduction edge passes over up to as many empty levels that are spread over fewer than ten atoms.", "run_times": ["r²SCAN and HSE06 on the channel's crystal in our DFT code (8 atoms): 8 s on 16 vCPUs (Intel Xeon).", "melt, quench and vibrations of the glass with PET-MAD, 6 runs (98 atoms): 1,692 to 2,451 s each on 4 vCPUs (AMD EPYC).", "r²SCAN relaxation of the glass in our DFT code, 6 runs (98 atoms): 206 to 515 s each on 16 vCPUs (Intel Xeon).", "levels of the glass in our DFT code, once with HSE06 and twice with dielectric-dependent PBE0, 6 runs (98 atoms): 301 to 1,038 s each on 16 vCPUs (AMD EPYC, Intel Xeon).", "melt and quench of the insulator on the channel with PET-MAD, 10 runs (270 atoms): 1,234 to 2,832 s each on 16 vCPUs (AMD EPYC).", "r²SCAN relaxation of the stack in our DFT code, 10 runs (366 atoms): 221 to 665 s each on 16 vCPUs (AMD EPYC, Intel Xeon)."]}